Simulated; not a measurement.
{"formula": "Rb3MnBr7", "space_group": "P4/mbm", "property": "magnetocrystalline anisotropy and orbital moments", "method": {"name": "r²SCAN with spin–orbit coupling, in the projected form, by second variation, without the spins' canting", "program": "dft", "known_error": "On insulators with first-row d³ or high-spin d⁵ ions in our tests, it missed the measured anisotropy by up to 0.35 meV per magnetic atom. On eight of those in the DFT code, second variation missed by up to 0.13 meV, which was half of that crystal's measured value, and gave the wrong sign for one with a tiny anisotropy. r²SCAN has no unique form for spins that can tilt. On 60 random magnets with small cells, in the DFT code but with older PAW data and coarser k-meshes, the spin–orbit part in its multicollinear form, which we trust less, differed from the projected form's by a median of 21%, and had the other sign for 6."}, "notes": ["The anisotropy is for 0 K, and includes the dipolar energy. We haven't tested the orbital moments against measurements.", "An element's sites are numbered as they come in the structure.", "The remaining notes are on the crystal's structure and ground state.", "In our tests on five chlorides and bromides, the gap in r²SCAN with a U was up to 1.5 eV too narrow.", "r²SCAN+U+rVV10 can choose the wrong magnetic order, or give one to a crystal that really has none."], "caution": "Some of these results are doubtful; see the notes after them.", "values": {"anisotropy_constant_MJ_per_m3": -0.092, "anisotropy_energy_meV_per_magnetic_atom": -0.21, "easy_plane_at_right_angles_to": "c", "direction_is_clear_of_the_known_error": false, "spin_magnetisation_T": 0.1, "orbital_moments_μB": {"spins along c": {"Mn": 0.039, "Br1": 0.004, "Br2": 0.015, "Br3": 0.009}, "spins along a": {"Mn": 0.044, "Br1": 0.002, "Br2": 0.008, "Br3": 0.014}}}, "structure": {"cell": {"a": 10.108, "c": 7.186}, "sites": [["Rb", "2a", 0, 0, 0], ["Rb", "4h", 0.1735, 0.6735, 0.5], ["Mn", "2d", 0, 0.5, 0], ["Br", "2b", 0, 0, 0.5], ["Br", "4g", 0.1725, 0.6725, 0], ["Br", "8k", 0.3795, 0.8795, 0.2465]], "relaxed_in": "r²SCAN+U+rVV10 (U = 1.7 eV on Mn)", "starting_structure": "a calculated one from the Alexandria database"}, "ground_state": {"method": "r²SCAN+U+rVV10", "program": "dft", "energy_above_hull_meV_per_atom": 76, "magnetic_order": "ferromagnetic"}, "notes_on_the_results": {"notes": ["Spin–orbit coupling is added to the collinear state by second variation. In r²SCAN the spin moments within atomic spheres are Mn 3.24, Br2 −0.05, Br3 −0.05 μB. This calculation leaves out the U, so its moments and gap differ from the ground state's. Without spin–orbit coupling, and on a rough k-mesh, the gap is about 0.6 eV.", "The spins come out lying in the plane at right angles to c. Along c they cost 0.211 meV per magnetic atom more, so K = −0.092 MJ/m³, to within about 0.001 from the k-points and their smearing. In our tests on insulators semilocal functionals have missed by as much as this K, so which direction is easiest is in some doubt.", "In meV per magnetic atom, the energy along a less that along c is made of −0.210 from spin–orbit coupling in second variation and −0.001 from the dipolar fields between the atoms (without a sample's shape). Half the change in each element's spin–orbit energy is Rb +0.000, Mn +0.057, Br −0.252. That splits what two elements cause together equally between them, and would add up to the first part if second order were exact.", "Orbital moments are means over a site's atoms, projected on orthogonalised (Löwdin) atomic orbitals, in second variation, and positive where parallel to the atom's spin.", "The anisotropy field 2|K|/M would be 2.42 T, but no field, magnetic hardness or energy product is given as a value where μ₀M is under 0.2 T.", "The dipolar part is summed over the spin density of the run without spin–orbit coupling. It leaves out each atom's field on itself, taking an atom to be all the points that lie nearest to it.", "In its projected form, r²SCAN sees the spin density only along the direction that is being tested, so a tilt of the spins away from that direction has no exchange field. Symmetry lets the spins cant when they lie along some of these directions. The projected form leaves out the energy of that canting, which can exceed the whole anisotropy, and reverse its sign. Second variation in the multicollinear form, which includes canting but can also give an ion a false anisotropy, above all one of spin ½, would make the whole energy along a less that along c −0.133 meV per magnetic atom, in place of −0.211.", "The finest k-mesh has 288 points, with a smearing of 0.05 eV. The directions are compared by their free energies at that smearing. The PAW data and the cutoff, of 528 eV, are the defaults of the DFT code."]}, "run_times": {"this_property": ["r²SCAN single point (22 atoms, 36 k-points, spin-polarised): 37 s on 8 vCPUs (Intel Xeon).", "NumPy and SciPy, dipolar sum over the spin density: 33 s on 8 vCPUs (Intel Xeon).", "r²SCAN single point with force-theorem magnetic anisotropy, continued from the converged state, 2 runs (22 atoms, 36 k-points, 288-point k-mesh for the non-self-consistent bands, spin-polarised): 4.5 to 8.5 min each on 8 vCPUs (Intel Xeon).", "Together these used 1.9 vCPU-hours."]}}